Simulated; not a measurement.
{"formula": "Ba2ZnGe2", "space_group": "C2/m", "property": "orbital make-up of the electronic states", "method": {"name": "r²SCAN, with Löwdin's projections of the states", "program": "our DFT code", "known_error": "In our tests on 61 crystals, our DFT code and VASP agreed within 0.05 eV on a centre and 1 point on a share nine times in ten, but another choice of orbitals often changes a share by 10 to 60% of itself, and typically moves a centre by 0.1 eV, or by 0.3 for an early metal's d and 0.7 for a metal's p."}, "notes": ["Our DFT code projects the states on free atoms' orbitals, made orthogonal by Löwdin's method, and our own script averages over energy, so counts and shares are approximate.", "A shell's centre is the mean energy of the middle 80% of its filled states, over all its element's atoms, and its marks are the means around their 10% and 90% points. Its count includes its share of the bonds, so a formally empty shell has one too.", "In our tests against measurement (in arXiv:1505.05245 and arXiv:2007.11150), r²SCAN put the d states of Zn and Cd 1.6 to 3.2 eV too high.", "Energies are from the Fermi level, and states are counted down to −17 eV. A shell may have gaps between its marks, so its centre is a mean and needn't be a level. Weight in a distant band can pull a mark far out, and the centre too.", "Densities of states are of both spins, and are converged to about 5%, except beside narrow peaks and in dips. Those at the Fermi level are averaged over about 0.1 eV, so beside a steep edge they take in its tail.", "The rest of the states lies in shells that aren't named, such as most elements' outer s, or in no orbital, as between the atoms. Most metals' empty p shells aren't projected on, so their neighbours' counts and shares take in part of that weight.", "The empty d shell of Ba is projected on for the shares, and not for the counts.", "The d shell of Ba is wide enough to take in part of the neighbours' states, so its weight at the Fermi level can be too high.", "These states are calculated without spin–orbit coupling, which would split Ba 5p."], "values": {"filled_shells": {"Ba 5p": {"electrons_per_atom": 6.0, "centre_eV": -14.01, "lower_mark_eV": -14.3, "upper_mark_eV": -13.5}, "Zn 3d": {"electrons_per_atom": 10.0, "centre_eV": -7.69, "lower_mark_eV": -8.0, "upper_mark_eV": -7.4}, "Ge 4s": {"electrons_per_atom": 1.7, "centre_eV": -8.22, "lower_mark_eV": -9.9, "upper_mark_eV": -5.0}, "Ge 4p": {"electrons_per_atom": 3.8, "centre_eV": -2.04, "lower_mark_eV": -6.0, "upper_mark_eV": -0.7}}, "states_at_the_fermi_level_per_eV_per_atom": 0.43, "mean_states_per_eV_per_atom_in_ranges_from_the_fermi_level": {"−1.5 to 0 eV": 0.5, "−0.3 to 0 eV": 0.22, "0 to 0.3 eV": 0.72, "0 to 1.5 eV": 0.56}, "shares_at_the_fermi_level_percent": {"Ba 5d": 59, "Ge 4p": 22, "Ge 4s": 2, "the rest": 17}, "states_at_the_fermi_level_per_eV_per_atom_of_its_element": {"Ba 5d": 0.62, "Zn 3d": 0.006, "Ge 4s": 0.024, "Ge 4p": 0.24}}, "structure": {"cell": {"a": 12.279, "b": 4.629, "c": 11.536, "beta": 115.11}, "sites": [["Ba", "4i", 0.1092, 0, 0.4105], ["Ba", "4i", 0.2854, 0, 0.8485], ["Zn", "4i", 0.4474, 0, 0.1858], ["Ge", "4i", 0.0379, 0, 0.9136], ["Ge", "4i", 0.4019, 0, 0.3871]], "relaxed_in": "r²SCAN", "starting_structure": "a calculated one from the Alexandria database"}, "ground_state": {"method": "r²SCAN", "program": "our DFT code", "energy_above_hull_meV_per_atom": 75, "magnetic_order": "none"}, "notes_on_the_results": {"notes": ["Within 1.5 eV of the Fermi level the density of states, per eV and atom and averaged over about 0.1 eV, is highest (0.77) at +0.15 eV. It stays above half of that from −0.03 to +1.23 eV. Within 1.5 eV of the Fermi level it is lowest (0.19) at −0.25 eV."]}, "run_times": {"this_property": ["Our DFT code, r²SCAN single point with density of states, 2 runs (10 atoms, 9×9×9 k-mesh, 16×16×16 k-mesh for the density of states): 1.9 to 2.0 min each on 16 vCPUs (AMD EPYC).", "Of these, the runs added for the analysis of the shells (methods run: r²SCAN) used 31 vCPU-minutes.", "Of these, the runs added for the analysis of the Fermi level (methods run: r²SCAN) used 32 vCPU-minutes.", "A calculation may also rest on runs that weren't added for it."]}}